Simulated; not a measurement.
{"formula": "SmPt2Ge2", "space_group": "P4/nmm", "property": "electron–phonon coupling and superconductivity", "method": {"name": "An attempt at harmonic phonons and their coupling to the electrons by linear response in r²SCAN, without spin–orbit coupling", "program": "our DFT code", "known_error": "In our tests, several metals that have been made had an imaginary phonon in PBEsol, and of the 48 that didn't, three had one in r²SCAN."}, "notes": ["The remaining notes are on the crystal's structure and ground state.", "A real form can lie above another if it is made at high pressure or temperature. DFT can also misrank two forms, as r²SCAN puts rutile above anatase, and hcp Co above bcc.", "Sm is calculated as trivalent, with its 4f electrons held in the core, so their moment and levels are left out. Its PAW file is pslibrary's, regenerated with an added f projector that was set by agreement with VASP.", "The ground state's values with spin–orbit coupling are our DFT code's without it, plus the changes that VASP finds in r²SCAN, since our DFT code can't add it with our PAW files that hold 4f electrons in the core."], "values": {"electron_phonon_coupling_lambda": null, "superconducting_temperature_without_4f_moments_K": null}, "structure": {"origin_choice": 2, "cell": {"a": 4.344, "c": 9.919}, "sites": [["Sm", "2c", 0.25, 0.25, 0.2532], ["Pt", "2a", 0.75, 0.25, 0], ["Pt", "2c", 0.25, 0.25, 0.6228], ["Ge", "2b", 0.75, 0.25, 0.5], ["Ge", "2c", 0.25, 0.25, 0.8692]], "relaxed_in": "r²SCAN", "starting_structure": "a calculated one from the Materials Project"}, "ground_state": {"method": "r²SCAN", "program": "our DFT code", "energy_above_hull_meV_per_atom": 13, "magnetic_order_without_4f_moments": "none"}, "notes_on_the_results": {"notes": ["No value is given. In r²SCAN it has an imaginary harmonic phonon, of 5.2i meV at q = (0.25, 0.25, 0.5) in the reciprocal axes of the cell that is given. The crystal may distort, or be held by its atoms' own motion, or the functional may be wrong. In that phonon, Pt has 72% of the atoms' mean square displacement and Ge 28%. That displacement is 100% in the plane of a and b. Of the mean square motion between Pt and its nearest neighbours (Ge), 12% is along the bonds and the rest across them. Spin–orbit coupling is left out, which may matter with Pt.", "The remaining notes are on the crystal's structure and ground state.", "The crystal lies 13 meV per atom above another structure of this formula, one built by analogy with a form of LaPt₂Ge₂, in space group P2_1/c."]}, "run_times": {"this_property": ["Our DFT code, r²SCAN single point, 2 runs (10 atoms): 11 s (64 k-points) and 25 s (486 k-points) on 4 vCPUs (Intel Xeon).", "Our DFT code, r²SCAN relaxation (10 atoms, 196 k-points, 2 steps): 19 s on 4 vCPUs (Intel Xeon).", "Our DFT code, r²SCAN DFPT electron–phonon coupling with its ground state, Boltzmann resistivity and Eliashberg equations, stopped early after an imaginary phonon (10 atoms, 216 k-points, 8-point q-mesh): 8.6 min on 60 vCPUs (Intel Xeon).", "Together these used 8.6 vCPU-hours."]}}